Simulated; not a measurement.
{"formula": "Ag2PbF4", "space_group": "I4_1/amd", "property": "relaxed structure and formation energy", "method": {"name": "r²SCAN", "program": "dft", "known_error": "On oxides and halides in our tests, it missed measured formation enthalpies by 0.07 eV per atom and volumes by 1% on average. Its competing phases and elements may have used any of our builds. Put on one zero, their energies agreed within 0.13 meV per atom in nine of ten, but about one magnetic run in fifty ended in another state."}, "notes": ["A learned potential took the relaxation's first steps, and DFT finished it. No distortion of lower symmetry was looked for, except any that an order of spins or orbitals brings, so the crystal may be unstable against one.", "The values with spin–orbit coupling rest on a further run, with no atom moved. All the others leave it out. In our tests on four compounds of Pb, formation energies lay 0.12 eV per atom below measured enthalpies on average without the coupling, and 0.03 below with it.", "The hull is built from a list of measured and predicted phases of these elements, in the same method. Most of those were relaxed by a learned potential and then loosely by DFT, which in a few left the potential's cell as it was.", "In our tests the cohesive energies of 22 transition metals missed by 0.4 eV per atom on average, and a compound carries its elements' errors in proportion.", "Without spin–orbit coupling, which lowers free atoms of Tl, Pb, Bi and Po, the cohesive energy is too high.", "The formation energy is relative to fcc Ag, fcc Pb and F₂ molecules.", "Our list of phases has no other structure of this formula, so none was compared.", "r²SCAN puts Cu's and Ag's filled d levels too high, so such a compound's gap is typically 1 to 2 eV too narrow, and can close.", "With spin–orbit coupling a gap in r²SCAN is usually too narrow, so it needn't be nearer the real one than the gap without."], "structure": {"origin_choice": 2, "cell": {"a": 7.619, "c": 7.682}, "sites": [["Ag", "8c", 0, 0, 0], ["Pb", "4b", 0, 0.25, 0.375], ["F", "16h", 0, 0.0699, 0.6736]], "relaxed_in": "r²SCAN", "before_relaxation": {"source": "a calculated one from the Alexandria database", "space_group": "I4_1/amd", "origin_choice": 2, "cell": {"a": 7.709, "c": 7.901}, "sites": [["Ag", "8c", 0, 0, 0], ["Pb", "4b", 0, 0.25, 0.375], ["F", "16h", 0, 0.0693, 0.6725]]}}, "values": {"formation_energy_eV_per_atom": -1.726, "energy_above_hull_meV_per_atom": 32, "cohesive_energy_eV_per_atom": 3.45, "band_gap_eV": 2.58, "gap_is_direct": false, "least_direct_gap_eV": 2.62, "density_g_per_cm3": 7.43, "volume_Å3_per_atom": 15.92, "magnetic_order": "none", "formation_energy_with_spin_orbit_eV_per_atom": -1.669, "band_gap_with_spin_orbit_eV": 2.47, "least_direct_gap_with_spin_orbit_eV": 2.52, "dimensions_of_bonding": 3, "is_polar": false, "nearest_neighbours_Å": {"Ag–F": 2.42, "Pb–F": 2.47}, "neighbours": {"Ag": "6 F (4 at 2.42 and 2 at 2.56 Å) [AgF₆ octahedron, angles 69 to 111°]", "Pb": "8 F (4 at 2.47 and 4 at 2.67 Å)", "F": "3 Ag (2 at 2.42 and 1 at 2.56 Å) and 2 Pb at 2.47 and 2.67 Å"}, "shortest_distances_of_other_pairs_Å": {"Ag–Ag": 3.31, "Ag–Pb": 3.45}, "lowest_mixture_of_other_formulas": [{"formula": "AgF", "space_group": "P6_3/mmc", "share_of_atoms": 0.571, "formation_energy_eV_per_atom": -1.159, "structure_is_from": "our own calculations"}, {"formula": "PbF2", "space_group": "Fm-3m", "share_of_atoms": 0.429, "formation_energy_eV_per_atom": -2.557, "structure_is_from": "the Materials Project"}], "energy_above_that_mixture_meV_per_atom": 32}, "notes_on_the_results": {"notes": ["Through its 6 F, Ag shares faces with 2 Pb, edges with 6 Ag, and corners with 6 Pb. Through its 8 F, Pb shares faces with 4 Ag, edges with 4 Pb, and corners with 12 Ag.", "The AgF in the mixture lies 20 meV per atom below a measured form, which is in space group Fm-3m (COD 9008598).", "The relaxed crystal is itself among the listed phases, one from Alexandria.", "No moments survive from a start with parallel spins.", "The band gap is indirect, from Γ to the zone-boundary point k = (0.5, 0, 0.5). The least direct gap lies at a point near k = (0, 0, 0.45). Here k is in the reciprocal axes of the conventional cell."]}, "run_times": {"relaxation_and_ground_state": ["The learned potential PET-MAD, first guess at the structure, which DFT may not use (14 atoms): 12 s on 4 vCPUs (AMD EPYC).", "r²SCAN single point, 3 runs (14 atoms): from 4 s (3×3×3 k-mesh) to 10 s (192 k-points) on 4 vCPUs, summing to 20 s.", "r²SCAN relaxation (14 atoms, 45 k-points, 5 steps): 7 s on 4 vCPUs (AMD EPYC).", "r²SCAN single point with band energies, 2 runs (14 atoms, 45 k-points): 7 s (bands at 37 k-points) and 11 s (bands at 15 k-points) on 4 vCPUs.", "r²SCAN+SOC single point with band energies, 2 runs (14 atoms, 3×3×3 k-mesh): 9 s (bands at 10 k-points) and 10 s (with a search for the band edges over many further k-points) on 16 vCPUs (Intel Xeon).", "Together these used 8.9 vCPU-minutes."]}}